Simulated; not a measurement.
{"formula": "SiAsS3", "space_group": "C2/m", "property": "lattice thermal conductivity", "of": {"temperature_K": 300}, "method": {"name": "harmonic phonons by finite displacements in r²SCAN+rVV10", "program": "Our DFT code for the forces and phonopy 4.13 for the interpolation, with our own scripts for the force constants and sums", "known_error": "In our tests of r²SCAN, 11 of 136 crystals with a measured structure had an imaginary mode, and in 7 crystals whose lowest mode was at 20i to 73i cm⁻¹, VASP's lay within 9 cm⁻¹ of it."}, "notes": ["Wavevectors q are in the reciprocal axes of the conventional cell.", "The remaining notes are on the crystal's structure and ground state.", "The gap in r²SCAN+rVV10 is typically 20 to 30% too narrow, by our tests."], "caution": "Some of these results are doubtful; see the notes after them.", "values": {"conductivity_W_per_m_K": null}, "structure": {"cell": {"a": 13.518, "b": 3.459, "c": 9.608, "beta": 96.92}, "sites": [["Si", "4i", 0.0934, 0, 0.3086], ["As", "4i", 0.4088, 0, 0.0438], ["S", "4i", 0.0616, 0, 0.7626], ["S", "4i", 0.1726, 0, 0.1316], ["S", "4i", 0.3669, 0, 0.5594]], "relaxed_in": "r²SCAN+rVV10", "starting_structure": "a calculated one from the Alexandria database"}, "ground_state": {"method": "r²SCAN+rVV10", "program": "our DFT code", "energy_above_hull_meV_per_atom": 97, "magnetic_order": "none"}, "notes_on_the_results": {"notes": ["No conductivity was calculated, since the Boltzmann equation needs every phonon to be real.", "There are imaginary modes at 6 of the 6 wavevectors that were calculated. The lowest calculated mode is 108i cm⁻¹ at q = (1/2, 1/2, 0). It has 97% of its kinetic energy on As, and moves the atoms mostly along c. As moves furthest. So the crystal would distort at 0 K, unless zero-point motion prevents it. Heat can make such a structure stable, which harmonic phonons can't show."]}, "run_times": {"this_property": ["Our DFT code, r²SCAN+rVV10 single point (10 atoms, 120 k-points): 19 s on 4 vCPUs (AMD EPYC).", "Our DFT code, r²SCAN+rVV10 single point, 82 runs: from 10 s (10 atoms, 120 k-points) to 32 s (20 atoms, 60 k-points) on 16 vCPUs (AMD EPYC), summing to 24 min.", "Our DFT code, r²SCAN DFPT permittivity and Born charges with their ground state (10 atoms, 80 k-points, further k-points of its own for the field's response): 25 s on 16 vCPUs (AMD EPYC).", "phonopy, phonon spectrum and thermal properties from given force constants (10 atoms): 3 s on 4 vCPUs (Intel Xeon).", "phonopy, phonon density of states from given force constants (10 atoms): 2 s on 4 vCPUs (Intel Xeon).", "Together these used 6.5 vCPU-hours."]}}